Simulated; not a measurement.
{"formula": "Fe31Si12", "space_group": "P321", "property": "orbital make-up of the electronic states", "method": {"name": "r²SCAN, with Löwdin's projections of the states", "program": "our DFT code", "known_error": "In our tests on 61 crystals, our DFT code and VASP agreed within 0.05 eV on a centre and 1 point on a share nine times in ten, but another choice of orbitals often changes a share by 10 to 60% of itself, and typically moves a centre by 0.1 eV, or by 0.3 for an early metal's d and 0.7 for a metal's p."}, "notes": ["Our DFT code projects the states on free atoms' orbitals, made orthogonal by Löwdin's method, and our own script averages over energy, so counts and shares are approximate.", "A shell's centre is the mean energy of the middle 80% of its filled states, over all its element's atoms, and its marks are the means around their 10% and 90% points. Its count includes its share of the bonds, so a formally empty shell has one too.", "Energies are from the Fermi level, and states are counted down to −12 eV, or −17 for Si 3p. A shell may have gaps between its marks, so its centre is a mean and needn't be a level. Weight in a distant band can pull a mark far out, and the centre too.", "Densities of states are of both spins, and are converged to about 5%, except beside narrow peaks and in dips. Those at the Fermi level are averaged over about 0.1 eV, so beside a steep edge they take in its tail.", "The rest of the states lies in shells that aren't named, such as most elements' outer s, or in no orbital, as between the atoms. Most metals' empty p shells aren't projected on, so their neighbours' counts and shares take in part of that weight.", "The remaining notes are on the crystal's structure and ground state.", "r²SCAN puts the magnetic metals Cr, Fe and Co too low in energy beside many of their compounds, so one that has been made can seem unstable, most of all where that element is among its competing phases.", "r²SCAN can give a metal moments that are too large, or that the real one lacks, and can choose the wrong order."], "values": {"filled_shells": {"Fe 3d": {"electrons_per_atom": 6.8, "centre_eV": -2.77, "lower_mark_eV": -5.1, "upper_mark_eV": -0.8}, "Si 3p": {"electrons_per_atom": 3.3, "centre_eV": -4.57, "lower_mark_eV": -6.9, "upper_mark_eV": -1.5}}, "states_at_the_fermi_level_per_eV_per_atom": 0.65, "mean_states_per_eV_per_atom_in_ranges_from_the_fermi_level": {"−1.5 to 0 eV": 0.79, "−0.3 to 0 eV": 0.67, "0 to 0.3 eV": 0.6, "0 to 1.5 eV": 0.73}, "shares_at_the_fermi_level_percent": {"Fe 3d": 79, "Si 3p": 11, "the rest": 10}, "states_at_the_fermi_level_per_eV_per_atom_of_its_element": {"Fe 3d": 0.72, "Si 3p": 0.25}}, "structure": {"cell": {"a": 6.846, "c": 12.341}, "sites": [["Fe", "1a", 0, 0, 0], ["Fe", "2c", 0, 0, 0.3981], ["Fe", "2d", "1/3", "2/3", 0.0674], ["Fe", "2d", "1/3", "2/3", 0.5651], ["Fe", "6g", 0.0204, 0.35, 0.1934], ["Fe", "6g", 0.0225, 0.6966, 0.6974], ["Fe", "6g", 0.0309, 0.683, 0.8988], ["Fe", "6g", 0.0444, 0.3918, 0.3982], ["Si", "2c", 0, 0, 0.2025], ["Si", "2d", "1/3", "2/3", 0.2691], ["Si", "2d", "1/3", "2/3", 0.7662], ["Si", "3e", 0.3503, 0, 0], ["Si", "3f", 0.6829, 0, 0.5]], "relaxed_in": "r²SCAN", "starting_structure": "a guess, made by putting other elements into another crystal's structure, and relaxing or resizing it with learned potentials"}, "ground_state": {"method": "r²SCAN", "program": "our DFT code", "energy_above_hull_meV_per_atom": 62, "magnetic_order": "ferromagnetic"}, "notes_on_the_results": {"notes": ["Within 1.5 eV of the Fermi level the density of states, per eV and atom and averaged over about 0.1 eV, is highest (1.18) at the lower end of that range. Within 1.5 eV of the Fermi level it is lowest (0.56) at +0.35 eV."]}, "run_times": {"this_property": ["Our DFT code, r²SCAN single point with density of states (43 atoms, 108 k-points, 726-point k-mesh for the density of states, spin-polarised): 20 min on 16 vCPUs (Intel Xeon)."]}}